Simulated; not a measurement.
{"formula": "EuSe", "space_group": "Fm-3m", "property": "the elastic constants, and the bulk, shear and Young's moduli", "method": {"name": "small strains, starting from the crystal as relaxed in vdW-DF3-opt2", "program": "VASP 6.6.1", "run_in": "vdW-DF3-opt2", "as_run": ["VASP strained the relaxed crystal, in vdW-DF3-opt2."], "in_general": "The cell is strained slightly along each independent direction, its atoms are relaxed, and the elastic constants are read from the stresses, in the ground state's own method and magnetic order. The moduli are Hill's means for a dense polycrystal at 0 K. They say how a perfect crystal gives at first, and nothing of when it yields or breaks. Our DFT code, VASP or ABINIT gives the forces and stresses, and our own scripts fit the constants to them. Outside our DFT code they also relax the atoms, and they correct VASP's stress for its cutoff.", "caveats": ["The ground state's runs didn't search the filling of the open d or f shell, so a state of lower energy, perhaps with a gap, may have been missed."]}, "notes": ["VASP strained the relaxed crystal, in vdW-DF3-opt2."], "structure": {"cell": {"a": 6.03}, "sites": [["Eu", "4a", 0, 0, 0], ["Se", "4b", 0.5, 0.5, 0.5]], "relaxed_in": "vdW-DF3-opt2", "starting_structure": "a measured one from the Crystallography Open Database"}, "values": {"bulk_modulus_in_GPa": 50, "shear_modulus_in_GPa": 35, "Young's_modulus_in_GPa": 85}, "notes_on_the_results": {"notes": ["Elastic constants in GPa (atoms relaxed under strains of about 2%): C₁₁ = 135, C₁₂ = 6.7, C₄₄ = 22.7.", "A polycrystal, by Hill's mean: bulk modulus 49.5 GPa, shear modulus 35.0 GPa, Young's modulus 85.0 GPa, Poisson's ratio 0.21."]}, "run_times": {"this_calculation": ["The learned potential PET-OMat, finite-difference Hessian to precondition DFT's relaxation, 3 runs (2 atoms): 1 s each on 4 vCPUs (AMD EPYC), summing to 3 s.", "VASP, vdW-DF3-opt2 relaxation in a fixed cell for the elastic constants, 3 runs (2 atoms, 19×19×19 k-mesh, spin-polarised, 1 step): 1.8 to 7.5 min each on 16 vCPUs (AMD EPYC), summing to 16 min.", "Together these used 4.2 vCPU-hours."]}}